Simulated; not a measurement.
{"formula": "Ca2PdAg", "space_group": "P2_1/m", "property": "optical response and colour of a metal", "method": {"name": "r²SCAN", "program": "dft", "known_error": "In our tests on 21 metals, its reflectance near 633 nm missed the measured one by 4 percentage points in the median, but by 19 to 28 in copper, TiN and AuAl₂, and in an earlier test by 38 in VN."}, "notes": ["The spectrum is that of independent particles, without local fields or spin–orbit coupling. The free electrons' damping isn't calculated, but taken as 0.1 eV. The transitions between bands are smeared by 0.1 eV, and their lifetimes, which would smooth peaks and dips, are left out.", "A reflectance is a flat surface's at normal incidence, and the colour is that of its mirror reflection in daylight. They and ε are means over polarisations. The film is free-standing and has that mean ε, and the sunlight is AM1.5G. The sphere is far smaller than the wavelength, and a value for a range is a mean over photon energy.", "r²SCAN puts the filled d bands of Ag too high, so any transitions from them begin too low, in a true metal by some tenths of an eV.", "The lowest plasmon is taken as the first energy at which ε₁ rises through zero with an ε₂ under 2, or under 5 if that zero is sharp. The strongest peak of energy loss can lie far higher. Over 8 eV ε₁ often grazes zero, so the plasmon can be many eV wide, and another zero could have counted. Its energy hasn't been tested against measurement."], "caution": "The crystal's structure or ground state is in some doubt; see the notes after the results.", "values": {"unscreened_plasma_energy_of_free_electrons_eV": 4.52, "least_unscreened_plasma_energy_over_polarisations_eV": 3.99, "polarisation_of_plasmon_and_onset": "in the direction in which the crystal conducts best", "lowest_plasmon_eV": 8.76, "interband_onset_eV": null, "reflectance_percent": {"450 nm": 49, "550 nm": 62, "633 nm": 66, "650 nm": 67}, "permittivity_at_633_nm": {"ε1": -10, "ε2": 12}, "interband_ε2": {"0.5 eV": 20, "0.75 eV": 20, "1 eV": 18, "1.25 eV": 22, "1.5 eV": 21, "2 eV": 11, "3 eV": 6.0, "5 eV": 3.0}, "plasmonic_quality_−ε1/ε2_at_633_nm": 0.82, "colour_CIELAB": {"L*": 83, "a*": 0, "b*": 12, "C*": 12}, "sunlight_absorbed_by_an_opaque_piece_percent": 39, "daylight_through_a_10_nm_film_percent": 41, "width_of_hyperbolic_range_eV": 0.0, "absorption_of_a_small_sphere_in_water_um2_per_um3": {"400 to 700 nm": 34, "700 to 1350 nm": 6.6}, "mean_interband_ε2_from_800_to_2500_nm": 20}, "structure": {"cell": {"a": 5.885, "b": 4.492, "c": 8.041, "beta": 110.42}, "sites": [["Ca", "2e", 0.211, 0.25, 0.4342], ["Ca", "2e", 0.2279, 0.25, 0.9249], ["Pd", "2e", 0.6451, 0.25, 0.2886], ["Ag", "2e", 0.6553, 0.25, 0.7851]], "relaxed_in": "r²SCAN", "starting_structure": "a calculated one from the Alexandria database"}, "ground_state": {"method": "r²SCAN", "program": "dft", "energy_above_hull_meV_per_atom": 0, "magnetic_order": "none"}, "notes_on_the_results": {"notes": ["The free electrons' plasma energy is 4.52 eV (5.2 along b, 4.2 at 11° from c and 4.0 at 31° from a). The plasmon is given for light polarised in the direction in which the crystal conducts best. With the transitions between bands, the lowest plasmon lies at 8.76 eV, where that polarisation's ε₁ rises through zero and ε₂, with the free electrons' part, is 0.90.", "Up to 8 eV, the mean ε₂ of the transitions between bands has a local peak of 23 at 1.3 eV. For light polarised in the direction in which the crystal conducts best, the ε₂ of the transitions between bands is already over 1 at 0.3 eV, the lowest energy that is looked at, so no onset is given. A clear window, in which it stays under 1 just above the plasmon, is looked for only where the plasmon lies under 5 eV.", "The absorption of a small sphere of it in water has no strong, clear peak between 0.5 and 5 eV, but rises to 89 μm² per μm³ by 5 eV. The sphere's plasmon needs ε₁ near −3.5 and a small ε₂.", "From 5.10 eV to 6.59 eV, ε₁ is negative for one polarisation and positive for another, and that is the widest of several such stretches. But to count as hyperbolic it has to be larger in size than ε₂ in both, and no such range is 0.05 eV wide. Within that stretch it comes nearest at 6.06 eV, where ε is −0.68 + 2.7i nearly perpendicular to the bc plane and 0.69 + 2.8i at 3° from c.", "The remaining notes are on the crystal's structure and ground state.", "Learned potentials relaxed some other structures of this formula and put them higher, and DFT didn't calculate them, so one may still be lower."]}, "run_times": {"this_property": ["r²SCAN single point with independent-particle optics (8 atoms, 288 k-points, 86 empty bands): 51 min on 4 vCPUs (AMD EPYC)."]}}